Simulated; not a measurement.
{"property": "capture of carriers at a defect's level", "host": "α-Al₂O₃", "formula": "Al2O3", "space_group": "R-3c", "defect": "C on a site of Al next to Cl on a site of O", "symbol": "C_Al–Cl_O", "level": "(+1/0)", "method": "Every value is calculated by DFT, and not measured, in our plane-wave PAW DFT code. Each is under its method's name: the screened hybrid HSE06; DD-r²SCAN, which is r²SCAN with a share of 1/ε∞ = 0.322 of unscreened exact exchange; the middle-range hybrid HISS; or plain r²SCAN, whose gap is too narrow. The cell has 190 sites, on r²SCAN's lattice, with one mean-value k-point and smooth cutoffs centred on 510 eV (HSE06 and HISS) and 540 eV (DD-r²SCAN and r²SCAN). Each charge's start came from a search of many sites, shapes and spins in r²SCAN and HSE06, on an earlier build. HSE06 relaxed those starts. To find two states that a downhill path joins, one charge's structure is then given the other charge and relaxed. Each method relaxed both states at those spins, and followed each along the line through the minima, with closed shells kept unpolarised. Lower electronic states were searched for at both minima's structures, and not at the other points. The points take a looser SCF tolerance than the default, which moved a test's energy by under 0.2 meV. Where the carrier leaves its orbital on the defect, the difference of the two curves is extended as a straight line. Levels have Kumagai and Oba's correction (Phys. Rev. B 89, 195205), and count from that method's own band edges. The ions beyond the cell are added, as a second vibration that a point charge displaces, to the relaxation energies, Huang–Rhys factors, light, barriers and cross-sections. Cross-sections follow Alkauskas, Yan and Van de Walle (Phys. Rev. B 90, 075202), on each method's anharmonic curves. All take HSE06's electron–phonon coupling with the bands within 26 meV of the edge, uncorrected for the cell's charge, and a point charge's Sommerfeld factor at HSE06's harmonic mean mass. That analysis is by our own code. There is no spin–orbit coupling, dispersion term, vibrational entropy or narrowing of the gap by vibrations.", "lab_check": {"result": "This kind missed most of the marks that were set before it was compared with measurements. Only its levels passed. The figures are HSE06's, mostly for Si, Ge and GaN, and no gate oxide or silicon nitride was checked.", "levels": "Passed in HSE06 and DD-r²SCAN, and missed in the other two. 55 of 57 were found, and missed by 0.13 eV on average (10% of the gap), and by up to 0.67. DD-r²SCAN's missed by 0.13, HISS's by 0.18 and r²SCAN's by 0.28. Differences within a host missed by 0.14 eV, which is 90% of their mean size, though those over 0.2 eV had the right sign in 93% of pairs. The only three in oxides (Ga₂O₃ and ZnO) were all about 0.4 eV too shallow (34 to 71% of their depth). HSE06's gaps of GaN and AlN are 8% too narrow, and the other hybrids' 5 to 16% too wide. Oxides' gaps may be further off.", "relaxation_energies": "Missed. 20 were too large by 0.17 eV on average (53% of the measured mean), as an offset and not a factor, and the other hybrids' were larger still. In GaN about 0.07 eV of that comes from how the measured ones are defined. Changes within a host were good to 28%, and those over 0.1 eV had the right sign in 96% of pairs. Ten phonon energies were 37% too low, largely as they leave out the ions beyond the cell.", "light": "Missed. All 16 energies were too low, by 0.45 eV on average (17%; DD-r²SCAN's missed by 12% and HISS's by 11%) and by up to 1.3 in ZnO, though changes over 0.2 eV within a host all had the right sign. Ten widths in GaN were within 11% on average, but their order was unreliable.", "cross_sections": "Missed badly. 30 of 44 got a value. The 16 that release under three times their relaxation energy were off by a median factor of 10, and by up to 10⁵. The other 14 were off by a median factor of about 6,000, and by up to 10¹⁰ or more, nearly all too low, as were all 7 at attractive centres.", "barriers": "Missed. The cross-sections' own had a value for only 11, which missed by 0.02 eV on average, or as much as their size. Of the 16 classical barriers on the curves, 8 were under 0.1 eV, and the rest were 0.12 to 2.3 eV. So a high barrier or a small cross-section here doesn't show that the real capture is slow."}, "known_error": "A random sample, of 69 levels of 25 defects, was repeated in HSE06 in a cell about twice as large, at one k-point. In gaps over 2 eV the levels moved by 0.3% of the gap on average, the relaxation energies by 1.5% of their mean and the barriers by 5% of theirs. In narrower gaps those were 1.3%, 7% and 27%, the last mostly in a few cases. Cross-sections typically moved under twofold, but at worst by over 10⁵ (in Ge). By the later, fuller set of those repeats, about one in nine distances between the minima, and one in seven Huang–Rhys factors, moved by 10% or more. Searching 26 crossings in all coordinates changed their barriers by about 20% of their mean, and lowered 5 by over 0.1 eV. In a small cell, VASP's HSE06 repeated 172 sums of the two relaxation energies to 0.3% of their mean in the wider gaps, and to 0.5% in the narrower. In one more it ended in another electronic state, and was 55% higher. A barrier that rests on an extended curve is rough. Searching 61 defects again, with three times the random moves, found a lower state at 7 of their 183 stable charges (4%).", "definitions": "Q is the mass-weighted distance along the straight line from the higher charge's minimum (x = 0) to the lower's (x = 1). A charge's relaxation energy is its energy at the other's structure above its own minimum. Its phonon energy is from the cell's curvature along Q about that minimum, and its Huang–Rhys factor counts the phonons in its relaxation. A barrier on the curves is the least classical energy at which the two states meet, with the carrier at its band's edge. Tunnelling or a crossing off the line can make a real activation energy far lower, and a repulsive centre's field adds to it. Marcus's is (released − λ)²/4λ, for the mean relaxation energy λ, where the two are within twofold. A capture is inverted if it releases more than the final charge's relaxation energy. Light's energies are vertical ones, between the level and that band's edge. They're given where they lie in the gap and both charges keep the carrier on the defect, and don't show that it glows. A width is at half height, for a Gaussian. It takes one vibration along the line for all those in the cell, and so is narrower than they would give wherever soft and stiff ones both take part. A cross-section is for direct capture by many phonons alone, into one final structure, and is the coefficient over √(3kT/m), with the density-of-states mass. It leaves out capture through excited or hydrogen-like states, other vibrations, Auger capture and light, so a real one can be far larger. The carrier is taken to be in its band, though many oxides trap holes by themselves. A host's atom between the sites, with an empty site beside it, has sometimes just swung aside by about 1 Å, with its bonds whole. A small v is a vacancy.", "notes_with_values_in_HSE06_unless_they_name_another_method": ["Some of these results are doubtful; see the notes after them."], "band_gap_eV": {"HSE06": 8.11, "DD-r²SCAN": 10.15, "HISS": 9.45, "r²SCAN": 7.15}, "level_above_valence_band_eV": {"HSE06": 5.29, "DD-r²SCAN": 6.45, "HISS": 6.05, "r²SCAN": 4.4}, "distance_between_the_minima_u½Å": {"HSE06": 3.04, "DD-r²SCAN": 3.17, "HISS": 3.17, "r²SCAN": 2.9}, "longest_move_of_an_atom_Å": {"HSE06": 0.42, "DD-r²SCAN": 0.45, "HISS": 0.45, "r²SCAN": 0.41}, "part_of_each_relaxation_energy_from_ions_beyond_the_cell_eV": 0.39, "states": [{"charge": 1, "net_spin_μB": 1, "structure_in_HSE06": "One Cl lies on a 4-fold site of O, with 3 Al at 2.13 to 2.27 Å, 1 C at 2.39 Å and 8 O at 2.67 to 2.76 Å. One C lies 0.84 Å from a 6-fold site of Al, with 3 O at 1.35 to 1.40 Å. Those two atoms are 2.39 Å apart. Only an atom's twelve nearest neighbours are counted, and others may be as near as the last.", "relaxation_energy_eV": {"HSE06": 2.37, "DD-r²SCAN": 2.52, "HISS": 2.61, "r²SCAN": 2.18}, "phonon_energy_meV": {"HSE06": 94, "DD-r²SCAN": 96, "HISS": 99, "r²SCAN": 89}, "Huang_Rhys_factor": {"HSE06": 25.0, "DD-r²SCAN": 26.0, "HISS": 26.0, "r²SCAN": 24.0}}, {"charge": 0, "net_spin_μB": 0, "structure_in_HSE06": "One Cl lies on a 4-fold site of O, with 3 Al at 2.12 to 2.23 Å, 1 C at 2.37 Å and 2 O at 2.65 to 2.71 Å. One C lies 0.79 Å from a 6-fold site of Al, with 2 O at 1.34 to 1.40 Å. Those two atoms are 2.37 Å apart.", "relaxation_energy_eV": {"HSE06": 1.87, "DD-r²SCAN": 2.12, "HISS": 2.0, "r²SCAN": 1.95}, "phonon_energy_meV": {"HSE06": 55, "DD-r²SCAN": 58, "HISS": 58, "r²SCAN": 54}, "Huang_Rhys_factor": {"HSE06": 31.0, "DD-r²SCAN": 34.0, "HISS": 32.0, "r²SCAN": 32.0}}], "electron_capture": {"reaction": "C_Al–Cl_O(+1) + e⁻ → C_Al–Cl_O(0)", "centre": "attractive", "energy_released_eV": {"HSE06": 2.82, "DD-r²SCAN": 3.7, "HISS": 3.39, "r²SCAN": 2.75}, "Marcus's_barrier_eV": {"HSE06": 0.06, "DD-r²SCAN": 0.21, "HISS": 0.13, "r²SCAN": 0.06}, "emitted_light_eV": {"HSE06": 0.95, "DD-r²SCAN": 1.58, "HISS": 1.39, "r²SCAN": 0.8}, "its_width_at_0_K_eV": {"HSE06": 0.61, "DD-r²SCAN": 0.62, "HISS": 0.62, "r²SCAN": 0.62}, "absorbed_light_that_frees_the_carrier_eV": {"HSE06": 5.2, "DD-r²SCAN": 6.22, "HISS": 6.0, "r²SCAN": 4.93}, "doubts_on_the_cross_section": "With the coupling at C_Al–Cl_O(+1) instead, HSE06 gives 3.1e-19 cm². An attractive centre often captures much faster through its hydrogen-like states.", "direct_multiphonon_cross_section_at_300_K_cm²": {"HSE06": 7e-16, "DD-r²SCAN": 1.7e-18, "HISS": 1.3e-17, "r²SCAN": 2.3e-15}, "its_range_among_the_hybrids_in_decades": 2.6, "in_HSE06": {"coupling_eV_per_u½Å": 0.029, "coupling_taken_at": "C_Al–Cl_O(0)", "Sommerfeld_factor_at_300_K": 10.0, "coefficient_at_300_K_cm³_per_s": 1.3e-08, "cross_section_cm²": {"150 K": 1.3e-15, "450 K": 6.1e-16}, "its_activation_energy_near_300_K_eV": -0.02}}, "hole_capture": {"reaction": "C_Al–Cl_O(0) + h⁺ → C_Al–Cl_O(+1)", "centre": "neutral", "energy_released_eV": {"HSE06": 5.29, "DD-r²SCAN": 6.45, "HISS": 6.05, "r²SCAN": 4.4}, "barrier_on_the_curves_eV": {"HSE06": "over 2.5", "DD-r²SCAN": "not found, as the level stops moving", "HISS": "not found, as the level stops moving"}, "Marcus's_barrier_eV": {"HSE06": 1.18, "DD-r²SCAN": 1.83, "HISS": 1.52, "r²SCAN": 0.66}, "emitted_light_eV": {"HSE06": 2.92, "DD-r²SCAN": 3.93, "HISS": 3.44, "r²SCAN": 2.22}, "its_width_at_0_K_eV": {"HSE06": 0.62, "DD-r²SCAN": 0.61, "HISS": 0.62, "r²SCAN": 0.62}, "absorbed_light_that_frees_the_carrier_eV": {"HSE06": 7.16, "DD-r²SCAN": 8.57, "HISS": 8.05, "r²SCAN": 6.35}, "direct_multiphonon_cross_section_at_300_K_cm²": {"HSE06": "under 1e-24", "r²SCAN": 1e-23}, "in_HSE06": {"coupling_eV_per_u½Å": 0.027, "coupling_taken_at": "C_Al–Cl_O(+1)", "Sommerfeld_factor_at_300_K": 1.0}}, "agreement_between_methods": {"the_level_lies": {"in the gap's upper half": "HSE06, DD-r²SCAN, HISS and r²SCAN"}, "the_lower_barrier_on_the_curves_is": {"the electron's": "HSE06 and r²SCAN"}, "the_electron's_capture_is": {"inverted": "HSE06, DD-r²SCAN, HISS and r²SCAN"}, "the_hole's_capture_is": {"inverted": "HSE06, DD-r²SCAN, HISS and r²SCAN"}, "range_of_λ_among_the_hybrids_as_percent_of_its_mean": 9}, "atoms_in_HSE06": {"orbital_that_takes_the_carrier": "By Löwdin's projections at x = 0.5 and one k-point, which can make like atoms differ, it has 64% on C1 (mostly p), 6% on O2 (mostly p) and 6% on O3 (mostly p), and 0% on the half of the atoms that is furthest from the defect.", "bonds_and_near_distances_that_change_most_Å_from_+1_to_0": ["O2–C1 1.397 → 2.214", "Al8–O2 2.180 → 1.786", "O2–Al6 2.041 → 1.829", "O2–Al4 1.952 → 1.849", "Al7–O3 1.970 → 1.869", "Al5–O1 2.171 → 2.081"], "columns": "atom | place at x = 0, in Å from the defect's middle | move to x = 1, in Å | moments at x = 0 and 1, in μB | Bader charges likewise", "nearest_atoms": ["Cl1 | 0.56 -1.00 -0.35 | -0.04 0.00 -0.05 | 0.07 0.00 | -0.86 -0.88", "C1 | -0.56 1.00 0.35 | 0.33 0.01 0.26 | 0.55 0.00 | 1.67 1.16", "O1 | 0.41 1.71 -0.28 | 0.11 0.12 0.12 | 0.08 0.00 | -1.45 -1.51", "O2 | -1.70 0.59 -0.33 | -0.35 -0.15 -0.17 | 0.07 0.00 | -1.44 -1.64", "O3 | -0.96 1.56 1.57 | 0.08 0.15 0.04 | 0.08 0.00 | -1.46 -1.51", "Al1 | 2.41 -1.12 -1.40 | -0.02 -0.01 0.01 | 0.01 0.00 | 2.57 2.57", "Al2 | -0.27 -2.53 1.05 | -0.01 0.02 -0.02 | 0.00 0.00 | 2.58 2.58", "Al3 | -0.18 -2.58 -1.81 | -0.02 0.01 -0.01 | 0.01 0.00 | 2.58 2.58", "Al4 | -2.74 1.70 0.89 | 0.08 -0.09 -0.10 | 0.01 0.00 | 2.58 2.59", "O4 | 1.37 0.28 1.90 | 0.06 0.04 0.04 | 0.01 0.00 | -1.69 -1.66", "Al5 | 2.18 1.56 0.97 | 0.06 0.04 0.02 | 0.01 0.00 | 2.59 2.59", "Al6 | -2.58 1.71 -1.79 | -0.03 -0.10 0.00 | 0.01 0.00 | 2.59 2.58", "Al7 | -0.17 3.04 2.60 | 0.02 0.05 0.03 | 0.01 0.00 | 2.59 2.59", "Al8 | -2.55 -1.17 -1.30 | -0.01 0.07 0.05 | 0.01 0.00 | 2.59 2.59"]}, "curves_in_HSE06": {"columns": "x | Q in u½Å | the cell's energy in eV above its own minimum, of C_Al–Cl_O(+1) | of C_Al–Cl_O(0). Brackets mark a point that the curve leaves out, as one charge's electrons are changing their state there or before it, and a dash one that wasn't obtained.", "points": ["-0.38 | -1.15 | 2.673 | 5.409", "-0.30 | -0.92 | 1.447 | 3.929", "-0.22 | -0.66 | 0.610 | 2.793", "-0.18 | -0.56 | 0.411 | 2.484", "0.00 | 0.00 | 0.000 | 1.480", "0.25 | 0.76 | 0.337 | 1.014", "0.50 | 1.52 | 0.885 | 0.621", "0.75 | 2.28 | 1.411 | 0.188", "1.00 | 3.04 | 1.977 | 0.000", "1.22 | 3.72 | 2.621 | 0.181", "1.40 | 4.26 | 3.304 | 0.619", "1.59 | 4.84 | 4.275 | 1.421", "1.78 | 5.41 | 5.576 | 2.623"]}, "host_crystal": {"primitive_cell_Å": ["-4.7596 0.0000 0.0000", "2.3798 -4.1219 0.0000", "-2.3798 1.3740 4.3321"], "supercell_matrix": [[-2, -3, -1], [0, 2, -1], [3, 0, -1]], "nearest_image_Å": 12.7, "means_over_directions_in_r²SCAN": {"optical_permittivity": 3.1, "static_permittivity": 10.1, "mean_longitudinal_optical_phonon_meV": 108}, "masses_of_one_band_and_valley_in_HSE06": {"electron": {"density_of_states": 0.38, "harmonic_mean": 0.38}, "hole": {"density_of_states": 2.1, "harmonic_mean": 0.9}}}, "notes_on_the_results": {"notes_with_values_in_HSE06_unless_they_name_another_method": ["This C_Al–Cl_O(0) lies 0.59 eV above the lowest that was found at that charge, and so is metastable. The level between the two charges' lowest states is at 4.70 eV from the valence band's edge.", "At its own structure C_Al–Cl_O(0) has a lower electronic state than the one whose values are given: by 0.05 eV in DD-r²SCAN (net spin 0 μB).", "In HSE06 the bound on the hole's barrier holds only on this straight line. Two parabolas with the mean relaxation energy would cross at under half that height, so a bent path may be far lower.", "In DD-r²SCAN and HISS the level stops moving along the line before it reaches the valence band. An excited state, which an extended curve may follow, or other motions could still take it there, so this doesn't show that holes are captured slowly."]}, "run_times": ["HSE06 relaxation and search for lower electronic states in our DFT code, 4 runs (190 atoms): 25 to 62 s each on one H100.", "HSE06 in our DFT code: both charges' relaxations, the points of both curves, and the searches for lower electronic states (190 atoms): 224 s on one H100.", "HSE06 relaxation of the perfect supercell, and band edges in the primitive cell, in our DFT code (190 atoms): 22 s on one H200.", "HSE06 electron–phonon couplings with the band edges in our DFT code (190 atoms): 102 s on one H100.", "DD-r²SCAN in our DFT code: both charges' relaxations, the points of both curves, and the searches for lower electronic states (190 atoms): 324 s on one H100.", "DD-r²SCAN relaxation of the perfect supercell, and band edges in the primitive cell, in our DFT code (190 atoms): 14 s on one H200.", "HISS in our DFT code: both charges' relaxations, the points of both curves, and the searches for lower electronic states (190 atoms): 246 s on one H100.", "HISS relaxation of the perfect supercell, and band edges in the primitive cell, in our DFT code (190 atoms): 28 s on one H200.", "r²SCAN in our DFT code: both charges' relaxations, the points of both curves, and the searches for lower electronic states (190 atoms): 751 s on 32 vCPUs (AMD EPYC 9755).", "r²SCAN relaxation of the perfect supercell, and band edges in the primitive cell, in our DFT code (190 atoms): 12 s on 32 vCPUs (AMD EPYC)."]}